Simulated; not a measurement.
{"formula": "C20H28Cl2CoN8O12", "space_group": "P-1", "property": "effective masses", "method": {"name": "r²SCAN+rVV10 without spin–orbit coupling or phonons, as the bare bands' conductivity masses, averaged over each edge's carriers at 300 K", "program": "The DFT code and BoltzTraP2 26.3.1"}, "notes": ["A carrier's mass is the harmonic mean over directions.", "The distance to the next band is the least at one k-point, among the states within 0.1 eV of the edge.", "A density-of-states mass is that of one band with both spins which would hold as many carriers.", "The moments are held in their order, which a real crystal may have lost at 300 K. Another order, even of nearly the same energy, can halve or double a heavy mass.", "Values are capped at 50 mₑ. A heavier mass is only rough, and the interpolation's noise can make it far too light.", "Coordinates of k are in the reciprocal axes of the conventional cell.", "The remaining notes are on the crystal's structure and ground state.", "Without a U, the gap in r²SCAN+rVV10 of a compound with moments on an open d shell can be several times too narrow.", "r²SCAN+rVV10 can choose the wrong magnetic order, or give one to a crystal that really has none."], "caution": "Some of these results are doubtful; see the notes after them.", "values": {"electron_mass_mₑ": "over 50", "electron_masses_by_direction_mₑ": {"at 4° from b": "over 50", "at 5° from the normal to the bc plane": "over 50", "normal to the ab plane": "over 50"}, "electron_density_of_states_mass_mₑ": 10, "effective_density_of_conduction_states_at_300_K_per_cm3": 8e+20, "conduction_bottom_at": "zone-boundary point k = (0.5, 0.5, 0.5)", "distance_to_the_next_conduction_band_of_its_spin_eV": 0.6, "distance_to_the_conduction_bottom_of_the_other_spin_eV": 0.6, "hole_mass_mₑ": "over 50", "hole_masses_by_direction_mₑ": {"at 3° from a": "over 50", "at 3° from the normal to the ab plane": "over 50", "at 13° from the normal to the ac plane": "over 50"}, "hole_density_of_states_mass_mₑ": 17, "effective_density_of_valence_states_at_300_K_per_cm3": 1.8e+21, "valence_top_at": "zone-boundary point k = (0, 0, 0.5)", "distance_to_the_next_valence_band_of_its_spin_eV": 0.03, "distance_to_the_valence_top_of_the_other_spin_eV": 0.01}, "structure": {"cell": {"a": 8.115, "b": 8.374, "c": 10.515, "alpha": 79.39, "beta": 90.85, "gamma": 76.49}, "sites": [["Co", "1a", 0, 0, 0], ["C", "2i", -0.0009, 0.7254, 0.3727], ["C", "2i", 0.0531, 0.207, 0.755], ["C", "2i", 0.1523, 0.6339, 0.9588], ["C", "2i", 0.1971, 0.2073, 0.8383], ["C", "2i", 0.1956, 0.8872, 0.5792], ["C", "2i", 0.2498, 0.7402, 0.5096], ["C", "2i", 0.3322, 0.2754, 0.7965], ["C", "2i", 0.3075, 0.1387, 0.0509], ["C", "2i", 0.4574, 0.2755, 0.8879], ["C", "2i", 0.4425, 0.2099, 1.0173], ["O", "2i", 0.1028, 0.3233, 0.3247], ["O", "2i", 0.1492, 0.8081, 0.9255], ["O", "2i", 0.3004, 0.3758, 0.4702], ["O", "2i", 0.2881, 0.8528, 0.7004], ["O", "2i", 0.3285, 0.4419, 0.2441], ["O", "2i", 0.385, 0.1581, 0.3522], ["N", "2i", 0.0663, 0.872, 0.1931], ["N", "2i", 0.1464, 0.7689, 0.3896], ["N", "2i", 0.1881, 0.1354, 0.9632], ["N", "2i", 0.1871, 0.8583, 0.2807], ["H", "2i", 0.0556, 0.3451, 0.5505], ["H", "2i", 0.0647, 0.6017, 0.8934], ["H", "2i", 0.0619, 0.9031, 0.5998], ["H", "2i", 0.116, 0.6082, 0.0582], ["H", "2i", 0.1953, 0.8308, 0.8394], ["H", "2i", 0.2147, 1.0017, 0.5183], ["H", "2i", 0.2808, 0.5594, 0.9535], ["H", "2i", 0.2325, 0.6257, 0.57], ["H", "2i", 0.3385, 0.3258, 0.6947], ["H", "2i", 0.2943, 0.0811, 0.1501], ["H", "2i", 0.3822, 0.7227, 0.4853], ["H", "2i", 0.4078, 0.8496, 0.6855], ["H", "2i", 0.4647, 0.7885, 0.9086], ["H", "2i", 0.4359, 0.6723, 0.142], ["Cl", "2i", 0.2783, 0.3267, 0.3468]], "relaxed_in": "r²SCAN+rVV10", "starting_structure": "a measured one from the Crystallography Open Database"}, "ground_state": {"method": "r²SCAN+rVV10", "program": "dft", "energy_above_hull_meV_per_atom": 480, "magnetic_order": "ferromagnetic", "kind_of_order_is_decided_in_this_method": false}, "notes_on_the_results": {"notes": ["Electrons, whose edge lies at the zone-boundary point k = (0.5, 0.5, 0.5): 55 mₑ at 4° from b, 280 at 5° from the normal to the bc plane and 750 normal to the ab plane, with a harmonic mean of 130. Their density-of-states mass, that of one band with both spins which would hold as many carriers as all their valleys do, is 10.1 mₑ. At the edge's own wavevector, the next band of its spin lies 0.73 eV higher. Among the states within 0.1 eV of the edge, that vertical distance falls to about 0.60 eV. The other spin's edge lies about 0.60 eV higher.", "The valence band comes within 0.02 eV of its top at the zone-boundary point k = (0.5, 0.5, 0.5) too.", "Holes, whose edge lies at the zone-boundary point k = (0, 0, 0.5): 100 mₑ at 3° from a, 210 at 3° from the normal to the ab plane and 1100 at 13° from the normal to the ac plane, with a harmonic mean of 200. Their band comes within 0.02 eV of that edge at the zone-boundary point k = (0.5, 0.5, 0.5), where the gap counts as direct. Their density-of-states mass, that of one band with both spins which would hold as many carriers as all their valleys do, is 17.4 mₑ. At the edge's own wavevector, the next band of its spin lies 0.62 eV lower. Among the states within 0.1 eV of the edge, that vertical distance falls to about 0.03 eV. The other spin's edge lies about 0.01 eV lower.", "HSE06 puts the conduction bottom at zone-boundary point k = (0, 0.5, 0), so the electrons' masses may differ from these.", "HSE06 puts the valence top at zone-boundary point k = (0, 0.5, 0), so the holes' masses may differ from these.", "The gap of these bands, 2.02 eV, is well under HSE06's, 4.21, but HSE06 can overstate the gaps of such compounds, so either may be the nearer.", "The remaining notes are on the crystal's structure and ground state.", "Its volume ends 8% smaller than in the measured structure from which it began. The calculation leaves out thermal and zero-point expansion.", "The magnetic order is undecided, since the lowest states are too close to rank with confidence. The spins lie 8.1 Å or more apart and hardly couple, so they would be paramagnetic at all but the lowest temperatures.", "With one of its ions in another spin state, the crystal lies about as low, and the real one may be in that state."], "on_the_method": {"known_error": "We have no test on magnets or on crystals of molecules or on bands as narrow as its electrons' and holes', whose masses depend strongly on the functional, and whose real carriers often hop as small polarons."}}, "run_times": {"this_property": ["r²SCAN+rVV10 single point with band energies, 4 runs (71 atoms, 64 k-points, spin-polarised): from 2.1 min to 6.4 min (both of those: bands at 320 k-points) on 16 vCPUs, summing to 16 min.", "BoltzTraP2, band interpolation and Boltzmann transport (71 atoms, 4 bands, 38 irreducible k-points): 2 s on 4 vCPUs (Intel Xeon).", "Together these used 4.2 vCPU-hours."]}}